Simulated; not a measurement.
{"formula": "YCuZnAs2", "space_group": "P3m1", "property": "Pockels effect", "method": {"name": "r²SCAN perturbation theory for χ⁽²⁾, the Raman tensors, the Born charges and the vibrations at Γ, in a clamped cell at 0 K and at low optical frequency", "program": "The DFT code, with our own scripts for combining those by Veithen, Gonze and Ghosez's formula", "known_error": "The error of these figures isn't known, since our tests against measurement counted no such run."}, "notes": ["Copper's filled 3d levels lie too high in r²SCAN, which often makes the gap far too narrow, so the electrons' response may be several times too large."], "caution": "Some of these results are doubtful; see the notes after them.", "values": {"largest_r_pm_per_V": null, "largest_n3r_pm_per_V": null, "largest_n3r_over_the_permittivity_along_the_field_pm_per_V": null}, "structure": {"cell": {"a": 4.092, "c": 6.717}, "sites": [["Y", "1a", 0, 0, 0], ["Cu", "1b", "1/3", "2/3", 0.3427], ["Zn", "1c", "2/3", "1/3", 0.6059], ["As", "1b", "1/3", "2/3", 0.731], ["As", "1c", "2/3", "1/3", 0.2377]], "relaxed_in": "r²SCAN", "starting_structure": "a calculated one from the Materials Project"}, "ground_state": {"method": "r²SCAN", "program": "dft", "energy_above_hull_meV_per_atom": 9, "magnetic_order": "none"}, "notes_on_the_results": {"notes": ["This run failed a check, so its figures are only in these notes, as calculated, and aren't given as values. In r²SCAN the gap is only 0.20 eV, under our limit of 0.3 eV, below which a response of third order may be far off.", "The electrons' response keeps r²SCAN's own gap, which is about 0.2 eV on its k-mesh, though a mesh can miss the band edges. The cell is clamped, as above its acoustic resonances, so the part that a piezoelectric strain adds is left out.", "r in pm/V, with its electrons' and its ions' parts in brackets, and x along a and z along c: r₂₂ = +4.89 (+4.63, +0.26), r₃₃ = +3.12 (+1.27, +1.85), r₅₁ = −2.84 (−3.21, +0.37), r₁₃ = −2.00 (−3.42, +1.42), and symmetry gives the rest.", "The largest coefficient for any polarisation of the light and direction of the field is 6.31 pm/V, for light polarised at θ = 68° from z and φ = 30° from x, and a field at θ = 78° from z and φ = 30° from x. The clamped permittivity along that field is 26.1.", "Of that coefficient, taken as positive, the electrons give +6.64 pm/V and the ions −0.33. The ions' largest parts come from the vibrations at 190 cm⁻¹ (−0.26 pm/V, with its kinetic energy 71% on Y and 19% on Zn), 188 cm⁻¹ (−0.16 pm/V, with 58% on As, 26% on Zn and 11% on Y) and 120 cm⁻¹ (+0.12 pm/V, with 59% on Y and 31% on Cu).", "The electrons' refractive index n at low frequency is 4.072 for light polarised across c and 4.202 along it. A field E changes the refractive index n by −n³rE/2.", "The product n³r reaches 432 pm/V, for about the same light and field as r.", "The ratio of n³r to the clamped permittivity along the field reaches 16.5 pm/V, for about the same light and field as r.", "The remaining notes are on the crystal's structure and ground state.", "In r²SCAN, a gap as narrow as this crystal's is often half the real one, or less."]}, "run_times": {"this_property": ["r²SCAN DFPT Raman tensors and χ⁽²⁾ with their ground state (5 atoms, 144 k-points, 2,025-point k-mesh for the density and further k-points of its own for the field's response): 11 min on 16 vCPUs (AMD EPYC).", "r²SCAN DFPT Γ-point phonons, permittivity and Born charges with their ground state (5 atoms, 450 k-points, 1,536-point k-mesh for the density and further k-points of its own for the field's response): 1.7 min on 16 vCPUs (AMD EPYC).", "Together these used 3.5 vCPU-hours."]}}